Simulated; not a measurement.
{"formula": "Sr2RhPt3In4", "space_group": "P-4m2", "property": "optical response and colour of a metal", "method": {"name": "r²SCAN", "program": "dft", "known_error": "In our tests on 21 metals, its reflectance near 633 nm missed the measured one by 4 percentage points in the median, but by 19 to 28 in copper, TiN and AuAl₂, and in an earlier test by 38 in VN."}, "notes": ["The spectrum is that of independent particles, without local fields or spin–orbit coupling. The free electrons' damping isn't calculated, but taken as 0.1 eV. The transitions between bands are smeared by 0.1 eV, and their lifetimes, which would smooth peaks and dips, are left out.", "A reflectance is a flat surface's at normal incidence, and the colour is that of its mirror reflection in daylight. They and ε are means over polarisations. The film is free-standing and has that mean ε, and the sunlight is AM1.5G. The sphere is far smaller than the wavelength, and a value for a range is a mean over photon energy.", "The lowest plasmon is taken as the first energy at which ε₁ rises through zero with an ε₂ under 2, or under 5 if that zero is sharp. The strongest peak of energy loss can lie far higher. Over 8 eV ε₁ often grazes zero, so the plasmon can be many eV wide, and another zero could have counted. Its energy hasn't been tested against measurement."], "structure": {"cell": {"a": 4.544, "c": 11.121}, "sites": [["Sr", "2g", 0, 0.5, 0.2404], ["Rh", "1a", 0, 0, 0], ["Pt", "1b", 0.5, 0.5, 0], ["Pt", "2g", 0, 0.5, 0.6358], ["In", "1c", 0.5, 0.5, 0.5], ["In", "1d", 0, 0, 0.5], ["In", "2g", 0, 0.5, 0.8752]], "relaxed_in": "r²SCAN", "starting_structure": "a calculated one from the Alexandria database"}, "values": {"unscreened_plasma_energy_of_free_electrons_eV": 3.95, "least_unscreened_plasma_energy_over_polarisations_eV": 3.49, "polarisation_of_plasmon_and_onset": "across c", "lowest_plasmon_eV": 11.37, "interband_onset_eV": null, "reflectance_percent": {"450 nm": 53, "550 nm": 62, "633 nm": 64, "650 nm": 64}, "permittivity_at_633_nm": {"ε1": -9.1, "ε2": 15}, "interband_ε2": {"0.5 eV": 93, "0.75 eV": 70, "1 eV": 38, "1.25 eV": 27, "1.5 eV": 20, "2 eV": 14, "3 eV": 7.2, "5 eV": 5.6}, "plasmonic_quality_−ε1/ε2_at_633_nm": 0.61, "colour_CIELAB": {"L*": 83, "a*": -1, "b*": 9, "C*": 9}, "sunlight_absorbed_by_an_opaque_piece_percent": 35, "daylight_through_a_10_nm_film_percent": 34, "width_of_hyperbolic_range_eV": 0.0, "absorption_of_a_small_sphere_in_water_um2_per_um3": {"400 to 700 nm": 27, "700 to 1350 nm": 5.1}, "mean_interband_ε2_from_800_to_2500_nm": 46}, "ground_state": {"method": "r²SCAN", "program": "dft", "energy_above_hull_meV_per_atom": 29, "magnetic_order": "none"}, "notes_on_the_results": {"notes": ["The free electrons' plasma energy is 3.95 eV (4.2 across c and 3.5 along c). The plasmon is given for light polarised across c, where the crystal conducts best. That polarisation's ε₁ first rises through zero at 5.44 eV, but with an ε₂ of 3.6 that is too damped to count as a plasmon. With such a loss a zero counts only if its width is under a fifth of its energy, and this one's width is 4.34 eV. The lowest zero that is sharp, or has little loss, is the plasmon at 11.37 eV.", "Up to 8 eV, the mean ε₂ of the transitions between bands has a local peak of 93 at 0.5 eV. For light polarised across c, the ε₂ of the transitions between bands is already over 1 at 0.3 eV, the lowest energy that is looked at, so no onset is given. A clear window, in which it stays under 1 just above the plasmon, is looked for only where the plasmon lies under 5 eV.", "At 633 nm, depending on the polarisation, it reflects 62% across c and 67% along c, a contrast of 5 points.", "The absorption of a small sphere of it in water has no strong, clear peak between 0.5 and 5 eV, but rises to 74 μm² per μm³ by 5 eV. The sphere's plasmon needs ε₁ near −3.5 and a small ε₂.", "From 5.45 eV to 6.98 eV, ε₁ is negative for one polarisation and positive for another, and that is the widest of several such stretches. But to count as hyperbolic it has to be larger in size than ε₂ in both, and no such range is 0.05 eV wide. Within that stretch it comes nearest at 6.24 eV, where ε is 1.0 + 3.7i across c and −0.86 + 3.5i along c."]}, "run_times": {"this_property": ["r²SCAN single point with independent-particle optics (10 atoms, 256 k-points, 128-point k-mesh for the optics, 170 bands, k·p interpolation between the k-points): 2.9 min on 4 vCPUs (AMD EPYC)."]}}